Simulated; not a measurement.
{"formula": "CsHg2S2Br", "space_group": "Pmmn", "property": "orbital make-up of the electronic states", "method": {"name": "r²SCAN+rVV10, with Löwdin's projections of the states", "program": "our DFT code", "known_error": "In our tests on 61 crystals, our DFT code and VASP agreed within 0.05 eV on a centre and 1 point on a share nine times in ten, but another choice of orbitals often changes a share by 10 to 60% of itself, and typically moves a centre by 0.1 eV, or by 0.3 for an early metal's d and 0.7 for a metal's p."}, "notes": ["Our DFT code projects the states on free atoms' orbitals, made orthogonal by Löwdin's method, and our own script averages over energy, so counts and shares are approximate.", "A shell's centre is the mean energy of the middle 80% of its filled states, over all its element's atoms, and its marks are the means around their 10% and 90% points. Its count includes its share of the bonds, so a formally empty shell has one too.", "Energies are from the valence-band top, and states are counted down to −17 eV. A shell may have gaps between its marks, so its centre is a mean and needn't be a level. Weight in a distant band can pull a mark far out, and the centre too.", "The shares of the highest filled and the lowest empty state are means over any states that are degenerate with them. Those within 0.3 eV can differ, since a flatter band nearby can outweigh that state.", "The empty d shell of Cs isn't projected on, so the other atoms' shares take in part of that weight.", "These states are calculated without spin–orbit coupling, which would split Br 4p, Cs 5p and Hg 5d.", "The remaining notes are on the crystal's structure and ground state.", "The gap in r²SCAN+rVV10 is typically 20 to 30% too narrow, by our tests.", "With spin–orbit coupling a gap in r²SCAN+rVV10 is usually too narrow, so it needn't be nearer the real one than the gap without."], "caution": "Some of these results are doubtful; see the notes after them.", "structure": {"origin_choice": 2, "cell": {"a": 6.088, "b": 6.627, "c": 9.136}, "sites": [["Cs", "2a", 0.25, 0.25, 0.0246], ["Hg", "4e", 0.25, 0.5039, 0.6231], ["S", "2a", 0.25, 0.25, 0.4452], ["S", "2b", 0.25, 0.75, 0.8088], ["Br", "2b", 0.25, 0.75, 0.228]], "relaxed_in": "r²SCAN+rVV10", "starting_structure": "a calculated one from the Alexandria database"}, "values": {"filled_shells": {"Cs 5p": {"electrons_per_atom": 6.0, "centre_eV": -7.42, "lower_mark_eV": -7.7, "upper_mark_eV": -6.9}, "Hg 5d": {"electrons_per_atom": 9.9, "centre_eV": -6.34, "lower_mark_eV": -7.2, "upper_mark_eV": -5.5}, "S 3p": {"electrons_per_atom": 4.9, "centre_eV": null, "lower_mark_eV": null, "upper_mark_eV": -0.3}, "Br 4p": {"electrons_per_atom": 5.8, "centre_eV": -0.89, "lower_mark_eV": -1.8, "upper_mark_eV": -0.7}}, "shares_within_0.3_eV_of_the_valence_band_top_percent": {"S 3p": 83, "Br 4p": 8, "Hg 5d": 5, "the rest": 3}, "shares_within_0.3_eV_of_the_conduction_band_bottom_percent": {"S 3p": 25, "Hg 5d": 4, "Br 4p": 1, "the rest": 71}, "shares_of_the_highest_filled_state_percent": {"S 3p": 89, "Hg 5d": 5, "Br 4p": 2, "the rest": 3}, "shares_of_the_lowest_empty_state_percent": {"S 3p": 5, "Hg 5d": 1, "the rest": 95}}, "ground_state": {"method": "r²SCAN+rVV10", "program": "our DFT code", "energy_above_hull_meV_per_atom": 80, "magnetic_order": "none"}, "notes_on_the_results": {"notes": ["Part of S 3p lies far down, among the s bands, which pull its lower mark down to −5.7 eV, and can pull its centre too, which comes out at −1.98 eV, so neither is given as a value.", "The highest energy at which Cs 5p holds most of the states is −7.18 eV, with no empty range between that and the next filled states.", "The rest of the states lies in shells that aren't named, such as most elements' outer s, or in no orbital, as between the atoms. At the conduction-band bottom it is so large that the named shells are a poor description. Most metals' empty p shells aren't projected on, so their neighbours' counts and shares take in part of that weight.", "The remaining notes are on the crystal's structure and ground state.", "The crystal's relaxation began in space group P2_1/m with 12 atoms in the primitive cell, and ended within 0.03 Å of the higher symmetry of space group Pmmn."]}, "run_times": {"this_property": ["Our DFT code, r²SCAN+rVV10 single point with density of states (12 atoms, 48 k-points, 486-point k-mesh for the density of states): 53 s on 16 vCPUs (Intel Xeon)."]}}